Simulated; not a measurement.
{"formula": "Ba4GeSb", "space_group": "C2/c", "property": "Bader charges", "method": {"name": "r²SCAN, with Bader's analysis of the density", "program": "our DFT code", "known_error": "In our tests on over 100 crystals, our DFT code's and VASP's mean charges of an element differed by 0.01 e in the median, and by about 0.3 e at most, in perchlorates, where our DFT code's match a calculation with all the electrons."}, "notes": ["A Bader charge is not an oxidation state: in a salt it's usually smaller, and in an alloy it also counts how the atoms share the space.", "Our own script averages the atoms' charges, and gives any maximum of the density on a bond between two like atoms of a non-metal or metalloid to those atoms.", "Electrons between the atoms, as in an electride, count as an atom's unless the density has a maximum there.", "The values leave out spin–orbit coupling."], "caution": "The crystal's structure or ground state is in some doubt; see the notes after the results.", "values": {"mean_charges_e": {"Ba": 0.98, "Ge": -1.94, "Sb": -2.0}, "mean_basin_volumes_Å3": {"Ba": 39.9, "Ge": 44.9, "Sb": 62.7}}, "structure": {"cell": {"a": 10.724, "b": 15.068, "c": 7.97, "beta": 123.88}, "sites": [["Ba", "8f", 0.1151, 0.1725, 0.0844], ["Ba", "8f", 0.2087, 0.4412, 0.2784], ["Ge", "4e", 0, 0.9993, 0.25], ["Sb", "4e", 0, 0.6355, 0.25]], "relaxed_in": "r²SCAN", "starting_structure": "a calculated one from the Alexandria database"}, "ground_state": {"method": "r²SCAN", "program": "our DFT code", "energy_above_hull_meV_per_atom": 71, "magnetic_order": "ferromagnetic"}, "notes_on_the_results": {"notes": ["The remaining notes are on the crystal's structure and ground state.", "DFT often gives a metal weak moments that the real one lacks, so this one's may not be real."]}, "run_times": {"this_property": ["Our DFT code, r²SCAN single point with Bader charges (12 atoms, 192 k-points, spin-polarised): 2.3 min on 16 vCPUs (Intel Xeon)."]}}